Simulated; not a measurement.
{"formula": "Cs2BeO2", "space_group": "P2_1/c", "property": "spin–orbit splittings at the band edges", "method": {"name": "r²SCAN with spin–orbit coupling", "program": "dft", "known_error": "In our tests on 11 semiconductors with no atom heavier than tellurium, r²SCAN's split-off energies were typically 5% under the measured ones (in Carrier and Wei, arXiv:cond-mat/0403409), while its gaps are usually too narrow, and its spin splittings have had only one test against measurement (Sakano et al., arXiv:1205.3005)."}, "notes": ["The bands, and so the gap, were made self-consistent with spin–orbit coupling, with no atom moved.", "The crystal has an inversion, which with time reversal keeps every level twofold, so no band's spins are split.", "Coordinates of k are in the reciprocal axes of the conventional cell.", "The remaining notes are on the crystal's structure and ground state.", "The gap in r²SCAN is typically 20 to 30% too narrow, by our tests."], "structure": {"cell": {"a": 8.245, "b": 6.071, "c": 11.909, "beta": 131.8}, "sites": [["Cs", "4e", 0.1182, 0.0432, 0.2242], ["Cs", "4e", 0.3037, 0.5897, 0.1213], ["Be", "4e", 0.4091, 0.0554, 0.0239], ["O", "4e", 0.2778, 0.1224, 0.0641], ["O", "4e", 0.3368, 0.5828, 0.3833]], "relaxed_in": "r²SCAN", "starting_structure": "a calculated one from the Materials Project"}, "values": {"r²SCAN_gap_without_the_coupling_eV": 3.34, "r²SCAN_gap_with_the_coupling_eV": 3.33, "valence_top_at": "zone-boundary point k = (0.5, 0, 0)", "conduction_bottom_at": "Γ", "valence_spin_splitting_meV": 0, "valence_spin_splitting_coefficient_α_eV_Å": 0, "conduction_spin_splitting_meV": 0, "conduction_spin_splitting_coefficient_α_eV_Å": 0}, "ground_state": {"method": "r²SCAN", "program": "dft", "energy_above_hull_meV_per_atom": 0, "magnetic_order": "none"}, "notes_on_the_results": {"notes": ["Without the coupling, neither edge is a threefold level that lies clear of the other bands, so no split-off energy is given."]}, "run_times": {"this_property": ["r²SCAN+SOC single point with band energies (20 atoms, 24 k-points, with a search for the band edges over many further k-points): 27 s on 16 vCPUs (Intel Xeon)."]}}